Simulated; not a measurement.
{"formula": "InAlP2", "space_group": "I-42d", "property": "relaxed structure and ground state", "method": {"name": "PBE0", "program": "dft", "in_general": "The crystal is relaxed with density functional theory in a plane-wave PAW code, using PBE0, a hybrid functional with a quarter of exact exchange, with spin. DFT starts from a learned potential's guess (PET-MAD or PET-OMat) where that lies near the starting structure, and from the starting structure too where the guess goes far. A few collinear magnetic orders are tried wherever a moment survives, and the relaxation keeps the starting symmetry unless such an order lowers it. All this is at 0 K, for perfectly ordered crystals, without zero-point energy, spin–orbit coupling, a Hubbard U or long-range dispersion forces. Here r²SCAN relaxes each crystal first and searches its magnetic orders. PBE0 then relaxes it again on a coarser k-mesh, and its energy is corrected to the usual mesh by the change that r²SCAN shows between the two. In HSE06, where we tested it, that leaves an error of about 2 meV per atom in an insulator, and up to 20 in a metal. Where both functionals give a crystal no moments and a gap of over 0.15 eV, and r²SCAN shows that the coarser mesh displaces its structure, that is corrected in the same way.", "caveats": ["PBE0 is meant for wide gaps. In our tests, those that it put under 5 eV were 0.5 eV too wide on average, though ZnO's and AgCl's were a little too narrow.", "The real crystal is zinc blende with In and Al at random. This is an ordered model of it, of the chalcopyrite type."]}, "structure": {"cell": {"a": 5.681, "c": 11.316}, "sites": [["In", "4a", 0, 0, 0], ["Al", "4b", 0, 0, 0.5], ["P", "8d", 0.2765, 0.25, 0.125]], "relaxed_in": "PBE0", "starting_structure": "a calculated one from the Alexandria database", "before_relaxation": {"space_group": "I-42d", "cell": {"a": 5.725, "c": 11.394}, "sites": [["In", "4a", 0, 0, 0], ["Al", "4b", 0, 0, 0.5], ["P", "8d", 0.2781, 0.25, 0.125]]}}, "values": {"volume_Å3_per_atom": 22.82, "density_g_per_cm3": 3.71, "formation_energy_eV_per_atom": -0.554, "band_gap_eV": 3.01, "least_direct_gap_eV": 3.01, "magnetic_order": "none"}, "notes_on_the_results": {"notes": ["Relaxed InAlP₂: space group I-42d, 8 atoms in the primitive cell, 22.82 Å³ per atom, 3.71 g/cm³", "Neighbours: In has 4 P at 2.55 Å [InP₄ tetrahedron]. Al has 4 P at 2.37 Å [AlP₄ tetrahedron]. P has 2 Al at 2.37 Å and 2 In at 2.55 Å.", "Formation energy: −0.554 eV per atom, from tetragonal In (space group I4/mmm), fcc Al (space group Fm-3m) and black P (space group Cmce; measured enthalpies usually start from red P or else from white P, which lies higher).", "Magnetism: no moments.", "r²SCAN had relaxed the crystal to 22.92 Å³ per atom.", "Band gap (PBE0): 3.01 eV, direct, at Γ. On this structure r²SCAN's gap is 1.99 eV, and direct. PBE0 is meant for wide gaps. In our tests, those that it put under 5 eV were 0.5 eV too wide on average, though ZnO's and AgCl's were a little too narrow."]}, "run_times": {"this_calculation": ["The learned potential PET-MAD, first guess at the structure, which DFT may not use (8 atoms): 18 s on 4 vCPUs (Intel Xeon).", "r²SCAN single point, 4 runs (8 atoms): from 4 s (32 k-points) to 8 s (75 k-points, spin-polarised) on 4 vCPUs (AMD EPYC), summing to 25 s.", "r²SCAN relaxation (8 atoms, 75 k-points, 4 steps): 9 s on 4 vCPUs (AMD EPYC).", "PBE0 relaxation (8 atoms, 32 k-points, 4 steps): 22 s on 16 vCPUs (AMD EPYC).", "r²SCAN single point with band energies, 2 runs (8 atoms, 75 k-points): 5 s (bands at 11 k-points) and 6 s (bands at 38 k-points) on 4 vCPUs (AMD EPYC).", "PBE0 single point with band energies (8 atoms, 75 k-points, bands at 3 k-points): 24 s on 16 vCPUs (Intel Xeon).", "Together these used 16 vCPU-minutes."]}}